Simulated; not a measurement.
{"material": "amorphous Sr₀.₇Ga₀.₃O₁.₁₅ on GaN", "family": "amorphous insulators on GaN and silicon carbide", "design": {"channel": "GaN", "host": "Sr", "guest": "Ga", "share": 0.3, "nitrogen": 0}, "what": "one periodic stack of amorphous Sr₀.₇Ga₀.₃O₁.₁₅ and GaN(0001), with two interfaces", "formula": "Ga136Sr37H18N120O70", "method": "Quenched from the melt with the learned potential PET-MAD, and partly relaxed in r²SCAN with the channel's inner planes held. The barriers use this stack's line-up, HSE06 edges for the channel, and dielectric-dependent PBE0 edges for the vibrating glass. The channel is two mirrored halves, whose backs are capped with hydrogen and face each other across a gap.", "check_against_measurements": {"summary": "Barriers for holes were compared with 18 photoemission values from three groups, mostly of simple oxides on GaN. A change of insulator within one group's values was 0.63 eV off, against 1.03 eV for predicting no change, but among the metal oxides alone it was hardly better than predicting no change. Barriers for electrons failed the same check (1.6 eV off, no better than no change), and oxynitrides, the interface's own dipole and the other properties are unchecked.", "properties": {"barrier for holes": {"bar": "missed, with an error in a change of 0.63 eV, where 0.5 was allowed and predicting no change gives 1.03", "least_change_taken_as_resolved": "0.65 eV"}}, "failed": {"barrier for electrons": "an error in a change of 1.63 eV, against a bar of 0.50 and 1.60 for predicting no change"}}, "known_limit": "Against 12 measured cases on GaN and SiC, ten of this method's conduction edges were within about 0.8 eV, as often high as low. MgO's was about 3 eV too low, and that of an oxide of Al and Ti 1.5 eV too high. So a change in the barrier for electrons between insulators was no better than predicting none.", "caveats": ["By our own rule, a cell is partly crystallised if its cations' strongest Bragg peak is over half a perfect crystal's. Glassy ones have 0.15 to 0.4 of it, and some lie between.", "The hybrid's gaps of these glasses can miss those of real films by about 2 eV either way. Silica's is 9.9 eV against a measured 8.9 (Afanas'ev and Stesmans, 2000), and MgO's barriers on GaN are 2.3 eV for holes and 0.1 for electrons, against a measured 1.2 and 2.8 (Supardan and colleagues, 2019)."], "quench_ps": 13.8, "partly_crystallised": false, "strongest_bragg_peak_of_the_cations": 0.241, "barriers_ev": {"electrons": 1.674, "holes": 0.169}, "r2scan_gap_at_one_k_point_ev": 1.299, "largest_force_left_ev_angstrom": 0.089, "structure_from_learned_potential": {"lattice_angstrom": [[9.567, 5.524, 0.0], [-9.567, 5.524, 0.0], [0.0, 0.0, 51.043]], "sites_fractional": [["Ga", 0.0009, 0.4934, 0.5498], ["Ga", 0.1667, 0.8302, 0.5494], ["Ga", 0.0026, 0.9966, 0.5515], ["Ga", 0.1715, 0.3321, 0.5511], ["Ga", 0.3367, 0.666, 0.5405], ["Ga", 0.3331, 0.1622, 0.5503], ["Ga", 0.5028, 0.5192, 0.5498], ["Ga", 0.673, 0.8326, 0.5401], ["Ga", 0.5026, 0.0021, 0.5511], ["Ga", 0.6648, 0.3357, 0.5505], ["Ga", 0.8408, 0.6679, 0.551], ["Ga", 0.8297, 0.1626, 0.5522], ["N", 0.1671, 0.663, 0.5364], ["N", 0.336, 0.9972, 0.5368], ["N", 0.1677, 0.1644, 0.5378], ["N", 0.3311, 0.4974, 0.5349], ["N", 0.5047, 0.8361, 0.5364], ["N", 0.4982, 0.3412, 0.539], ["N", 0.6766, 0.6674, 0.5356], ["N", 0.8379, 0.002, 0.5365], ["N", 0.6657, 0.168, 0.5379], ["N", 0.8357, 0.4992, 0.5374], ["N", 0.0022, 0.8318, 0.5369], ["N", 0.0003, 0.3263, 0.5381], ["Ga", 0.1635, 0.6661, 0.4978], ["Ga", 0.3335, 0.0001, 0.499], ["Ga", 0.167, 0.1662, 0.4995], ["Ga", 0.3324, 0.4963, 0.4972], ["Ga", 0.5006, 0.8363, 0.4967], ["Ga", 0.4996, 0.3336, 0.4999], ["Ga", 0.6681, 0.6636, 0.4974], ["Ga", 0.838, 0.0044, 0.4981], ["Ga", 0.6672, 0.1675, 0.4995], ["Ga", 0.8332, 0.4997, 0.4993], ["Ga", 0.9996, 0.8334, 0.4991], ["Ga", 0.0002, 0.3321, 0.4997], ["N", 0.0, 0.5, 0.4863], ["N", 0.1667, 0.8333, 0.4863], ["N", 0.0, 0.0, 0.4863], ["N", 0.1667, 0.3333, 0.4863], ["N", 0.3333, 0.6667, 0.4863], ["N", 0.3333, 0.1667, 0.4863], ["N", 0.5, 0.5, 0.4863], ["N", 0.6667, 0.8333, 0.4863], ["N", 0.5, 0.0, 0.4863], ["N", 0.6667, 0.3333, 0.4863], ["N", 0.8333, 0.6667, 0.4863], ["N", 0.8333, 0.1667, 0.4863], ["Ga", 0.0, 0.5, 0.4479], ["Ga", 0.1667, 0.8333, 0.4479], ["Ga", 0.0, 0.0, 0.4479], ["Ga", 0.1667, 0.3333, 0.4479], ["Ga", 0.3333, 0.6667, 0.4479], ["Ga", 0.3333, 0.1667, 0.4479], ["Ga", 0.5, 0.5, 0.4479], ["Ga", 0.6667, 0.8333, 0.4479], ["Ga", 0.5, 0.0, 0.4479], ["Ga", 0.6667, 0.3333, 0.4479], ["Ga", 0.8333, 0.6667, 0.4479], ["Ga", 0.8333, 0.1667, 0.4479], ["N", 0.1667, 0.6667, 0.4354], ["N", 0.3333, 1.0, 0.4354], ["N", 0.1667, 0.1667, 0.4354], ["N", 0.3333, 0.5, 0.4354], ["N", 0.5, 0.8333, 0.4354], ["N", 0.5, 0.3333, 0.4354], ["N", 0.6667, 0.6667, 0.4354], ["N", 0.8333, 1.0, 0.4354], ["N", 0.6667, 0.1667, 0.4354], ["N", 0.8333, 0.5, 0.4354], ["N", 0.0, 0.8333, 0.4354], ["N", 1.0, 0.3333, 0.4354], ["Ga", 0.1667, 0.6667, 0.397], ["Ga", 0.3333, 1.0, 0.397], ["Ga", 0.1667, 0.1667, 0.397], ["Ga", 0.3333, 0.5, 0.397], ["Ga", 0.5, 0.8333, 0.397], ["Ga", 0.5, 0.3333, 0.397], ["Ga", 0.6667, 0.6667, 0.397], ["Ga", 0.8333, 1.0, 0.397], ["Ga", 0.6667, 0.1667, 0.397], ["Ga", 0.8333, 0.5, 0.397], ["Ga", 0.0, 0.8333, 0.397], ["Ga", 1.0, 0.3333, 0.397], ["N", 0.0, 0.5, 0.3845], ["N", 0.1667, 0.8333, 0.3845], ["N", 0.0, 0.0, 0.3845], ["N", 0.1667, 0.3333, 0.3845], ["N", 0.3333, 0.6667, 0.3845], ["N", 0.3333, 0.1667, 0.3845], ["N", 0.5, 0.5, 0.3845], ["N", 0.6667, 0.8333, 0.3845], ["N", 0.5, 0.0, 0.3845], ["N", 0.6667, 0.3333, 0.3845], ["N", 0.8333, 0.6667, 0.3845], ["N", 0.8333, 0.1667, 0.3845], ["Ga", 0.0, 0.5, 0.3462], ["Ga", 0.1667, 0.8333, 0.3462], ["Ga", 0.0, 0.0, 0.3462], ["Ga", 0.1667, 0.3333, 0.3462], ["Ga", 0.3333, 0.6667, 0.3462], ["Ga", 0.3333, 0.1667, 0.3462], ["Ga", 0.5, 0.5, 0.3462], ["Ga", 0.6667, 0.8333, 0.3462], ["Ga", 0.5, 0.0, 0.3462], ["Ga", 0.6667, 0.3333, 0.3462], ["Ga", 0.8333, 0.6667, 0.3462], ["Ga", 0.8333, 0.1667, 0.3462], ["N", 0.1667, 0.6667, 0.3336], ["N", 0.3333, 1.0, 0.3336], ["N", 0.1667, 0.1667, 0.3336], ["N", 0.3333, 0.5, 0.3336], ["N", 0.5, 0.8333, 0.3336], ["N", 0.5, 0.3333, 0.3336], ["N", 0.6667, 0.6667, 0.3336], ["N", 0.8333, 1.0, 0.3336], ["N", 0.6667, 0.1667, 0.3336], ["N", 0.8333, 0.5, 0.3336], ["N", 0.0, 0.8333, 0.3336], ["N", 1.0, 0.3333, 0.3336], ["H", 0.3333, 1.0, 0.3136], ["H", 0.1667, 0.1667, 0.3136], ["H", 0.3333, 0.5, 0.3136], ["H", 0.5, 0.8333, 0.3136], ["H", 0.6667, 0.6667, 0.3136], ["H", 0.6667, 0.1667, 0.3136], ["H", 0.8333, 0.5, 0.3136], ["H", 0.0, 0.8333, 0.3136], ["H", 1.0, 0.3333, 0.3136], ["Ga", 0.997, 0.4963, 0.0016], ["Ga", 0.1835, 0.8293, 0.9998], ["Ga", 0.0041, 0.002, 0.9999], ["Ga", 0.1674, 0.3396, 0.9984], ["Ga", 0.3288, 0.6854, 0.0015], ["Ga", 0.3316, 0.1714, 0.997], ["Ga", 0.5024, 0.5023, 0.9994], ["Ga", 0.6617, 0.8291, 0.9984], ["Ga", 0.496, 0.9991, 0.0093], ["Ga", 0.6667, 0.3333, 0.0016], ["Ga", 0.8372, 0.6672, 0.9994], ["Ga", 0.832, 0.1593, 0.9997], ["N", 0.1571, 0.659, 0.0154], ["N", 0.332, 0.0068, 0.013], ["N", 0.1688, 0.1724, 0.0122], ["N", 0.3363, 0.5127, 0.0102], ["N", 0.5028, 0.8356, 0.0147], ["N", 0.4977, 0.3325, 0.012], ["N", 0.6698, 0.668, 0.0122], ["N", 0.8312, 0.9936, 0.012], ["N", 0.6668, 0.1662, 0.0134], ["N", 0.8316, 0.5, 0.0135], ["N", 0.0103, 0.8337, 0.0103], ["N", 0.9969, 0.3278, 0.0126], ["Ga", 0.1651, 0.6656, 0.0524], ["Ga", 0.3301, 0.0013, 0.0518], ["Ga", 0.1672, 0.1678, 0.0502], ["Ga", 0.3335, 0.5012, 0.0499], ["Ga", 0.501, 0.8312, 0.0525], ["Ga", 0.4989, 0.3328, 0.0505], ["Ga", 0.6673, 0.6668, 0.0504], ["Ga", 0.8329, 0.9988, 0.0504], ["Ga", 0.6695, 0.1691, 0.052], ["Ga", 0.8338, 0.501, 0.0512], ["Ga", 0.0011, 0.8331, 0.0499], ["Ga", 0.0004, 0.3326, 0.0507], ["N", 0.0, 0.5, 0.0634], ["N", 0.1667, 0.8333, 0.0634], ["N", 0.0, 0.0, 0.0634], ["N", 0.1667, 0.3333, 0.0634], ["N", 0.3333, 0.6667, 0.0634], ["N", 0.3333, 0.1667, 0.0634], ["N", 0.5, 0.5, 0.0634], ["N", 0.6667, 0.8333, 0.0634], ["N", 0.5, 0.0, 0.0634], ["N", 0.6667, 0.3333, 0.0634], ["N", 0.8333, 0.6667, 0.0634], ["N", 0.8333, 0.1667, 0.0634], ["Ga", 0.0, 0.5, 0.1018], ["Ga", 0.1667, 0.8333, 0.1018], ["Ga", 0.0, 0.0, 0.1018], ["Ga", 0.1667, 0.3333, 0.1018], ["Ga", 0.3333, 0.6667, 0.1018], ["Ga", 0.3333, 0.1667, 0.1018], ["Ga", 0.5, 0.5, 0.1018], ["Ga", 0.6667, 0.8333, 0.1018], ["Ga", 0.5, 0.0, 0.1018], ["Ga", 0.6667, 0.3333, 0.1018], ["Ga", 0.8333, 0.6667, 0.1018], ["Ga", 0.8333, 0.1667, 0.1018], ["N", 0.1667, 0.6667, 0.1143], ["N", 0.3333, 1.0, 0.1143], ["N", 0.1667, 0.1667, 0.1143], ["N", 0.3333, 0.5, 0.1143], ["N", 0.5, 0.8333, 0.1143], ["N", 0.5, 0.3333, 0.1143], ["N", 0.6667, 0.6667, 0.1143], ["N", 0.8333, 1.0, 0.1143], ["N", 0.6667, 0.1667, 0.1143], ["N", 0.8333, 0.5, 0.1143], ["N", 0.0, 0.8333, 0.1143], ["N", 1.0, 0.3333, 0.1143], ["Ga", 0.1667, 0.6667, 0.1526], ["Ga", 0.3333, 1.0, 0.1526], ["Ga", 0.1667, 0.1667, 0.1526], ["Ga", 0.3333, 0.5, 0.1526], ["Ga", 0.5, 0.8333, 0.1526], ["Ga", 0.5, 0.3333, 0.1526], ["Ga", 0.6667, 0.6667, 0.1526], ["Ga", 0.8333, 1.0, 0.1526], ["Ga", 0.6667, 0.1667, 0.1526], ["Ga", 0.8333, 0.5, 0.1526], ["Ga", 0.0, 0.8333, 0.1526], ["Ga", 1.0, 0.3333, 0.1526], ["N", 0.0, 0.5, 0.1652], ["N", 0.1667, 0.8333, 0.1652], ["N", 0.0, 0.0, 0.1652], ["N", 0.1667, 0.3333, 0.1652], ["N", 0.3333, 0.6667, 0.1652], ["N", 0.3333, 0.1667, 0.1652], ["N", 0.5, 0.5, 0.1652], ["N", 0.6667, 0.8333, 0.1652], ["N", 0.5, 0.0, 0.1652], ["N", 0.6667, 0.3333, 0.1652], ["N", 0.8333, 0.6667, 0.1652], ["N", 0.8333, 0.1667, 0.1652], ["Ga", 0.0, 0.5, 0.2035], ["Ga", 0.1667, 0.8333, 0.2035], ["Ga", 0.0, 0.0, 0.2035], ["Ga", 0.1667, 0.3333, 0.2035], ["Ga", 0.3333, 0.6667, 0.2035], ["Ga", 0.3333, 0.1667, 0.2035], ["Ga", 0.5, 0.5, 0.2035], ["Ga", 0.6667, 0.8333, 0.2035], ["Ga", 0.5, 0.0, 0.2035], ["Ga", 0.6667, 0.3333, 0.2035], ["Ga", 0.8333, 0.6667, 0.2035], ["Ga", 0.8333, 0.1667, 0.2035], ["N", 0.1667, 0.6667, 0.2161], ["N", 0.3333, 1.0, 0.2161], ["N", 0.1667, 0.1667, 0.2161], ["N", 0.3333, 0.5, 0.2161], ["N", 0.5, 0.8333, 0.2161], ["N", 0.5, 0.3333, 0.2161], ["N", 0.6667, 0.6667, 0.2161], ["N", 0.8333, 1.0, 0.2161], ["N", 0.6667, 0.1667, 0.2161], ["N", 0.8333, 0.5, 0.2161], ["N", 0.0, 0.8333, 0.2161], ["N", 1.0, 0.3333, 0.2161], ["H", 0.3333, 1.0, 0.2361], ["H", 0.1667, 0.1667, 0.2361], ["H", 0.3333, 0.5, 0.2361], ["H", 0.5, 0.8333, 0.2361], ["H", 0.6667, 0.6667, 0.2361], ["H", 0.6667, 0.1667, 0.2361], ["H", 0.8333, 0.5, 0.2361], ["H", 0.0, 0.8333, 0.2361], ["H", 1.0, 0.3333, 0.2361], ["O", 0.2867, 0.0789, 0.7168], ["O", 0.8276, 0.6563, 0.9627], ["O", 0.9007, 0.355, 0.7551], ["O", 0.8371, 0.4672, 0.6327], ["Sr", 0.3742, 0.7284, 0.7849], ["O", 0.8, 0.1546, 0.9641], ["Sr", 0.0111, 0.1751, 0.6097], ["Ga", 0.8479, 0.4995, 0.5975], ["O", 0.8772, 0.3687, 0.918], ["O", 0.2289, 0.14, 0.8131], ["O", 0.7252, 0.3597, 0.8132], ["O", 0.8019, 0.1219, 0.5867], ["O", 0.658, 0.4598, 0.9165], ["O", 0.9692, 0.9661, 0.7546], ["Sr", 0.1028, 0.654, 0.8499], ["O", 0.3593, 0.5301, 0.8971], ["Sr", 0.6464, 0.8438, 0.6027], ["Sr", 0.2609, 0.5839, 0.6042], ["O", 0.4456, 0.5244, 0.6979], ["O", 0.2753, 0.9383, 0.6321], ["O", 0.5821, 0.3422, 0.7137], ["O", 0.8845, 0.2313, 0.649], ["O", 0.6435, 0.1187, 0.8432], ["Ga", 0.0756, 0.3847, 0.8261], ["Sr", 0.3932, 0.598, 0.9433], ["O", 0.7771, 0.5949, 0.7807], ["O", 0.3594, 0.7548, 0.8585], ["Sr", 0.4757, 0.995, 0.8769], ["Ga", 0.9653, 0.659, 0.693], ["Sr", 0.4192, 0.5798, 0.8412], ["Sr", 0.0173, 0.6487, 0.9291], ["O", 0.8049, 0.6697, 0.687], ["O", 0.8435, 0.6578, 0.5873], ["Sr", 0.635, 0.7616, 0.6712], ["O", 0.5924, 0.7002, 0.7425], ["O", 0.5665, 0.1529, 0.9151], ["Sr", 0.3182, 0.7773, 0.6593], ["O", 0.4432, 0.8173, 0.915], ["O", 0.1749, 0.8165, 0.5847], ["Ga", 0.4398, 0.6532, 0.72], ["Sr", 0.2668, 0.8337, 0.7255], ["O", 0.0066, 0.0154, 0.9642], ["O", 0.5704, 0.7625, 0.812], ["O", 0.5697, 0.1835, 0.6601], ["O", 0.3055, 0.8023, 0.9747], ["O", 0.9577, 0.0225, 0.8494], ["O", 0.4418, 0.2208, 0.7638], ["O", 0.6978, 0.3677, 0.8708], ["Ga", 0.1556, 0.1747, 0.9502], ["O", 0.085, 0.1223, 0.6601], ["O", 0.5166, 0.4932, 0.9633], ["O", 0.2886, 0.6045, 0.7412], ["O", 0.471, 0.7285, 0.6339], ["Sr", 0.0931, 0.3575, 0.8923], ["O", 0.1438, 0.1738, 0.9145], ["Ga", 0.8518, 0.3299, 0.9531], ["Sr", 0.7173, 0.2045, 0.6933], ["Sr", 0.2005, 0.0174, 0.7738], ["Sr", 0.7504, 0.7996, 0.7806], ["O", 0.3123, 0.1601, 0.9611], ["O", 0.4077, 0.3451, 0.6477], ["Sr", 0.4004, 0.2499, 0.912], ["Sr", 0.3227, 0.1065, 0.6652], ["Sr", 0.5371, 0.9827, 0.9475], ["O", 0.5841, 0.5007, 0.835], ["O", 0.3362, 0.1036, 0.8736], ["Sr", 0.041, 0.0199, 0.71], ["Sr", 0.7483, 0.6098, 0.8736], ["Sr", 0.6739, 0.2143, 0.7741], ["O", 0.1483, 0.5156, 0.6467], ["O", 0.3454, 0.1406, 0.5858], ["O", 0.6898, 0.3425, 0.9652], ["O", 0.1403, 0.6065, 0.8962], ["O", 0.9128, 0.4634, 0.6846], ["O", 0.131, 0.2732, 0.7199], ["O", 0.1679, 0.555, 0.8107], ["O", 0.4633, 0.801, 0.6993], ["O", 0.8094, 0.0193, 0.6932], ["Ga", 0.7403, 0.537, 0.8151], ["O", 0.672, 0.3535, 0.5867], ["Ga", 0.9593, 0.4293, 0.6515], ["Sr", 0.3601, 0.3623, 0.7358], ["O", 0.9941, 0.6487, 0.7288], ["Ga", 0.8987, 0.0734, 0.6617], ["Ga", 0.3275, 0.9741, 0.5983], ["O", 0.6167, 0.8138, 0.9636], ["Sr", 0.4541, 0.2436, 0.8343], ["O", 0.9982, 0.4923, 0.9659], ["Ga", 0.7048, 0.3225, 0.9047], ["Sr", 0.2427, 0.378, 0.6707], ["Sr", 0.0028, 0.5955, 0.7766], ["Ga", 0.7685, 0.3061, 0.8444], ["Sr", 0.6695, 0.1795, 0.6187], ["O", 0.1908, 0.3419, 0.8471], ["O", 0.8104, 0.9298, 0.6378], ["Sr", 0.7477, 0.9987, 0.8252], ["O", 0.7311, 0.025, 0.7765], ["O", 0.9878, 0.9808, 0.5864], ["Sr", 0.0108, 0.8414, 0.6185], ["O", 0.1341, 0.7993, 0.6819], ["Sr", 0.0589, 0.4529, 0.7215], ["Sr", 0.63, 0.4297, 0.6687], ["Sr", 0.7339, 0.5732, 0.7333], ["Ga", 0.0989, 0.1588, 0.8305], ["Sr", 0.4415, 0.3739, 0.6036], ["O", 0.8955, 0.6492, 0.8356], ["Sr", 0.0876, 0.9894, 0.8819], ["Sr", 0.9743, 0.184, 0.7641], ["O", 0.4892, 0.9732, 0.5871], ["O", 0.556, 0.0724, 0.7307], ["Sr", 0.672, 0.9439, 0.7323], ["O", 0.9272, 0.7773, 0.9045], ["O", 0.1823, 0.3447, 0.9625], ["O", 0.2087, 0.3559, 0.5863], ["O", 0.9919, 0.2161, 0.8094], ["O", 0.2295, 0.8212, 0.7723], ["Ga", 0.4672, 0.1733, 0.7304], ["Sr", 0.8251, 0.8508, 0.9384], ["Ga", 0.671, 0.4906, 0.9516], ["O", 0.9569, 0.3861, 0.8518], ["O", 0.5018, 0.6014, 0.5812], ["O", 0.0016, 0.4915, 0.5857], ["Ga", 0.3307, 0.6816, 0.8917]]}, "structure_after_r2scan": {"lattice_angstrom": [[9.567, 5.524, 0.0], [-9.567, 5.524, 0.0], [0.0, 0.0, 51.043]], "sites_fractional": [["Ga", 0.0002, 0.4943, 0.5502], ["Ga", 0.1667, 0.8254, 0.5496], ["Ga", 0.0015, 0.9944, 0.5526], ["Ga", 0.1663, 0.3307, 0.551], ["Ga", 0.3507, 0.6611, 0.5471], ["Ga", 0.3302, 0.1618, 0.55], ["Ga", 0.4957, 0.5167, 0.5471], ["Ga", 0.6701, 0.8334, 0.5416], ["Ga", 0.5002, 0.0025, 0.5507], ["Ga", 0.6635, 0.3354, 0.5508], ["Ga", 0.838, 0.6676, 0.5501], ["Ga", 0.8267, 0.1625, 0.5522], ["N", 0.1749, 0.6603, 0.5382], ["N", 0.3331, 0.9968, 0.5369], ["N", 0.1643, 0.1628, 0.538], ["N", 0.3239, 0.4893, 0.5335], ["N", 0.5042, 0.8389, 0.536], ["N", 0.4971, 0.3409, 0.5389], ["N", 0.6725, 0.6673, 0.5357], ["N", 0.8375, 0.0009, 0.5371], ["N", 0.6635, 0.1687, 0.5377], ["N", 0.8344, 0.4989, 0.5373], ["N", 0.0027, 0.8309, 0.5371], ["N", 0.9964, 0.3261, 0.5381], ["Ga", 0.167, 0.6654, 0.4994], ["Ga", 0.3331, 0.9996, 0.4991], ["Ga", 0.1663, 0.1665, 0.4998], ["Ga", 0.3309, 0.4976, 0.4969], ["Ga", 0.4987, 0.8349, 0.4976], ["Ga", 0.4994, 0.3336, 0.4997], ["Ga", 0.6683, 0.665, 0.4974], ["Ga", 0.8374, 0.0036, 0.4987], ["Ga", 0.6667, 0.1673, 0.4996], ["Ga", 0.8335, 0.4996, 0.4993], ["Ga", 0.0005, 0.8338, 0.4993], ["Ga", 0.9999, 0.3324, 0.4999], ["N", 0.0, 0.5, 0.4863], ["N", 0.1667, 0.8333, 0.4863], ["N", 0.0, 0.0, 0.4863], ["N", 0.1667, 0.3333, 0.4863], ["N", 0.3333, 0.6667, 0.4863], ["N", 0.3333, 0.1667, 0.4863], ["N", 0.5, 0.5, 0.4863], ["N", 0.6667, 0.8333, 0.4863], ["N", 0.5, 0.0, 0.4863], ["N", 0.6667, 0.3333, 0.4863], ["N", 0.8333, 0.6667, 0.4863], ["N", 0.8333, 0.1667, 0.4863], ["Ga", 0.0, 0.5, 0.4479], ["Ga", 0.1667, 0.8333, 0.4479], ["Ga", 0.0, 0.0, 0.4479], ["Ga", 0.1667, 0.3333, 0.4479], ["Ga", 0.3333, 0.6667, 0.4479], ["Ga", 0.3333, 0.1667, 0.4479], ["Ga", 0.5, 0.5, 0.4479], ["Ga", 0.6667, 0.8333, 0.4479], ["Ga", 0.5, 0.0, 0.4479], ["Ga", 0.6667, 0.3333, 0.4479], ["Ga", 0.8333, 0.6667, 0.4479], ["Ga", 0.8333, 0.1667, 0.4479], ["N", 0.1667, 0.6667, 0.4354], ["N", 0.3333, 1.0, 0.4354], ["N", 0.1667, 0.1667, 0.4354], ["N", 0.3333, 0.5, 0.4354], ["N", 0.5, 0.8333, 0.4354], ["N", 0.5, 0.3333, 0.4354], ["N", 0.6667, 0.6667, 0.4354], ["N", 0.8333, 1.0, 0.4354], ["N", 0.6667, 0.1667, 0.4354], ["N", 0.8333, 0.5, 0.4354], ["N", 0.0, 0.8333, 0.4354], ["N", 1.0, 0.3333, 0.4354], ["Ga", 0.1667, 0.6667, 0.397], ["Ga", 0.3333, 1.0, 0.397], ["Ga", 0.1667, 0.1667, 0.397], ["Ga", 0.3333, 0.5, 0.397], ["Ga", 0.5, 0.8333, 0.397], ["Ga", 0.5, 0.3333, 0.397], ["Ga", 0.6667, 0.6667, 0.397], ["Ga", 0.8333, 1.0, 0.397], ["Ga", 0.6667, 0.1667, 0.397], ["Ga", 0.8333, 0.5, 0.397], ["Ga", 0.0, 0.8333, 0.397], ["Ga", 1.0, 0.3333, 0.397], ["N", 0.0, 0.5, 0.3845], ["N", 0.1667, 0.8333, 0.3845], ["N", 0.0, 0.0, 0.3845], ["N", 0.1667, 0.3333, 0.3845], ["N", 0.3333, 0.6667, 0.3845], ["N", 0.3333, 0.1667, 0.3845], ["N", 0.5, 0.5, 0.3845], ["N", 0.6667, 0.8333, 0.3845], ["N", 0.5, 0.0, 0.3845], ["N", 0.6667, 0.3333, 0.3845], ["N", 0.8333, 0.6667, 0.3845], ["N", 0.8333, 0.1667, 0.3845], ["Ga", 0.0, 0.5, 0.3462], ["Ga", 0.1667, 0.8333, 0.3462], ["Ga", 0.0, 0.0, 0.3462], ["Ga", 0.1667, 0.3333, 0.3462], ["Ga", 0.3333, 0.6667, 0.3462], ["Ga", 0.3333, 0.1667, 0.3462], ["Ga", 0.5, 0.5, 0.3462], ["Ga", 0.6667, 0.8333, 0.3462], ["Ga", 0.5, 0.0, 0.3462], ["Ga", 0.6667, 0.3333, 0.3462], ["Ga", 0.8333, 0.6667, 0.3462], ["Ga", 0.8333, 0.1667, 0.3462], ["N", 0.1667, 0.6667, 0.3336], ["N", 0.3333, 1.0, 0.3336], ["N", 0.1667, 0.1667, 0.3336], ["N", 0.3333, 0.5, 0.3336], ["N", 0.5, 0.8333, 0.3336], ["N", 0.5, 0.3333, 0.3336], ["N", 0.6667, 0.6667, 0.3336], ["N", 0.8333, 1.0, 0.3336], ["N", 0.6667, 0.1667, 0.3336], ["N", 0.8333, 0.5, 0.3336], ["N", 0.0, 0.8333, 0.3336], ["N", 1.0, 0.3333, 0.3336], ["H", 0.3333, 1.0, 0.3136], ["H", 0.1667, 0.1667, 0.3136], ["H", 0.3333, 0.5, 0.3136], ["H", 0.5, 0.8333, 0.3136], ["H", 0.6667, 0.6667, 0.3136], ["H", 0.6667, 0.1667, 0.3136], ["H", 0.8333, 0.5, 0.3136], ["H", 0.0, 0.8333, 0.3136], ["H", 1.0, 0.3333, 0.3136], ["Ga", 0.9979, 0.4985, 0.0009], ["Ga", 0.184, 0.8364, 0.0011], ["Ga", 0.0038, 0.0042, 0.0001], ["Ga", 0.1665, 0.3397, 0.9985], ["Ga", 0.335, 0.6872, 0.0025], ["Ga", 0.3306, 0.1725, 0.9976], ["Ga", 0.503, 0.5028, 0.9991], ["Ga", 0.6634, 0.83, 0.9982], ["Ga", 0.4843, 0.9876, 0.0052], ["Ga", 0.6658, 0.3313, 0.0013], ["Ga", 0.8373, 0.6676, 0.9993], ["Ga", 0.8301, 0.1597, 0.9994], ["N", 0.1605, 0.6628, 0.0144], ["N", 0.3312, 0.0109, 0.0142], ["N", 0.1681, 0.174, 0.0126], ["N", 0.3366, 0.5121, 0.0104], ["N", 0.5072, 0.8355, 0.0154], ["N", 0.4988, 0.3341, 0.012], ["N", 0.6704, 0.6681, 0.0121], ["N", 0.8317, 0.9955, 0.0121], ["N", 0.6598, 0.1598, 0.0122], ["N", 0.8321, 0.5, 0.0132], ["N", 0.0088, 0.8348, 0.0106], ["N", 0.9962, 0.3297, 0.0124], ["Ga", 0.1651, 0.6656, 0.052], ["Ga", 0.3322, 0.0023, 0.0519], ["Ga", 0.1673, 0.1679, 0.0503], ["Ga", 0.3338, 0.5012, 0.0499], ["Ga", 0.502, 0.833, 0.0526], ["Ga", 0.4991, 0.3329, 0.0503], ["Ga", 0.6672, 0.6671, 0.0502], ["Ga", 0.8325, 0.999, 0.0503], ["Ga", 0.6669, 0.1665, 0.0509], ["Ga", 0.8334, 0.5008, 0.051], ["Ga", 0.0009, 0.8333, 0.05], ["Ga", 0.9999, 0.3325, 0.0504], ["N", 0.0, 0.5, 0.0634], ["N", 0.1667, 0.8333, 0.0634], ["N", 0.0, 0.0, 0.0634], ["N", 0.1667, 0.3333, 0.0634], ["N", 0.3333, 0.6667, 0.0634], ["N", 0.3333, 0.1667, 0.0634], ["N", 0.5, 0.5, 0.0634], ["N", 0.6667, 0.8333, 0.0634], ["N", 0.5, 0.0, 0.0634], ["N", 0.6667, 0.3333, 0.0634], ["N", 0.8333, 0.6667, 0.0634], ["N", 0.8333, 0.1667, 0.0634], ["Ga", 0.0, 0.5, 0.1018], ["Ga", 0.1667, 0.8333, 0.1018], ["Ga", 0.0, 0.0, 0.1018], ["Ga", 0.1667, 0.3333, 0.1018], ["Ga", 0.3333, 0.6667, 0.1018], ["Ga", 0.3333, 0.1667, 0.1018], ["Ga", 0.5, 0.5, 0.1018], ["Ga", 0.6667, 0.8333, 0.1018], ["Ga", 0.5, 0.0, 0.1018], ["Ga", 0.6667, 0.3333, 0.1018], ["Ga", 0.8333, 0.6667, 0.1018], ["Ga", 0.8333, 0.1667, 0.1018], ["N", 0.1667, 0.6667, 0.1143], ["N", 0.3333, 1.0, 0.1143], ["N", 0.1667, 0.1667, 0.1143], ["N", 0.3333, 0.5, 0.1143], ["N", 0.5, 0.8333, 0.1143], ["N", 0.5, 0.3333, 0.1143], ["N", 0.6667, 0.6667, 0.1143], ["N", 0.8333, 1.0, 0.1143], ["N", 0.6667, 0.1667, 0.1143], ["N", 0.8333, 0.5, 0.1143], ["N", 0.0, 0.8333, 0.1143], ["N", 1.0, 0.3333, 0.1143], ["Ga", 0.1667, 0.6667, 0.1526], ["Ga", 0.3333, 1.0, 0.1526], ["Ga", 0.1667, 0.1667, 0.1526], ["Ga", 0.3333, 0.5, 0.1526], ["Ga", 0.5, 0.8333, 0.1526], ["Ga", 0.5, 0.3333, 0.1526], ["Ga", 0.6667, 0.6667, 0.1526], ["Ga", 0.8333, 1.0, 0.1526], ["Ga", 0.6667, 0.1667, 0.1526], ["Ga", 0.8333, 0.5, 0.1526], ["Ga", 0.0, 0.8333, 0.1526], ["Ga", 1.0, 0.3333, 0.1526], ["N", 0.0, 0.5, 0.1652], ["N", 0.1667, 0.8333, 0.1652], ["N", 0.0, 0.0, 0.1652], ["N", 0.1667, 0.3333, 0.1652], ["N", 0.3333, 0.6667, 0.1652], ["N", 0.3333, 0.1667, 0.1652], ["N", 0.5, 0.5, 0.1652], ["N", 0.6667, 0.8333, 0.1652], ["N", 0.5, 0.0, 0.1652], ["N", 0.6667, 0.3333, 0.1652], ["N", 0.8333, 0.6667, 0.1652], ["N", 0.8333, 0.1667, 0.1652], ["Ga", 0.0, 0.5, 0.2035], ["Ga", 0.1667, 0.8333, 0.2035], ["Ga", 0.0, 0.0, 0.2035], ["Ga", 0.1667, 0.3333, 0.2035], ["Ga", 0.3333, 0.6667, 0.2035], ["Ga", 0.3333, 0.1667, 0.2035], ["Ga", 0.5, 0.5, 0.2035], ["Ga", 0.6667, 0.8333, 0.2035], ["Ga", 0.5, 0.0, 0.2035], ["Ga", 0.6667, 0.3333, 0.2035], ["Ga", 0.8333, 0.6667, 0.2035], ["Ga", 0.8333, 0.1667, 0.2035], ["N", 0.1667, 0.6667, 0.2161], ["N", 0.3333, 1.0, 0.2161], ["N", 0.1667, 0.1667, 0.2161], ["N", 0.3333, 0.5, 0.2161], ["N", 0.5, 0.8333, 0.2161], ["N", 0.5, 0.3333, 0.2161], ["N", 0.6667, 0.6667, 0.2161], ["N", 0.8333, 1.0, 0.2161], ["N", 0.6667, 0.1667, 0.2161], ["N", 0.8333, 0.5, 0.2161], ["N", 0.0, 0.8333, 0.2161], ["N", 1.0, 0.3333, 0.2161], ["H", 0.3333, 1.0, 0.2361], ["H", 0.1667, 0.1667, 0.2361], ["H", 0.3333, 0.5, 0.2361], ["H", 0.5, 0.8333, 0.2361], ["H", 0.6667, 0.6667, 0.2361], ["H", 0.6667, 0.1667, 0.2361], ["H", 0.8333, 0.5, 0.2361], ["H", 0.0, 0.8333, 0.2361], ["H", 1.0, 0.3333, 0.2361], ["O", 0.2659, 0.1051, 0.7129], ["O", 0.83, 0.6609, 0.9626], ["O", 0.8768, 0.3776, 0.7529], ["O", 0.8362, 0.5081, 0.6328], ["Sr", 0.3615, 0.7471, 0.7839], ["O", 0.8062, 0.1593, 0.9637], ["Sr", 0.9974, 0.1686, 0.6108], ["Ga", 0.8348, 0.5034, 0.5973], ["O", 0.8776, 0.3682, 0.9173], ["O", 0.203, 0.107, 0.8231], ["O", 0.7126, 0.3754, 0.8122], ["O", 0.7941, 0.1248, 0.5865], ["O", 0.6642, 0.4652, 0.9167], ["O", 0.9642, 0.9925, 0.7557], ["Sr", 0.0898, 0.6564, 0.8486], ["O", 0.3544, 0.5323, 0.8957], ["Sr", 0.6185, 0.8588, 0.6031], ["Sr", 0.2334, 0.5865, 0.6058], ["O", 0.4259, 0.5366, 0.6981], ["O", 0.268, 0.9491, 0.6315], ["O", 0.5709, 0.3625, 0.7139], ["O", 0.8678, 0.26, 0.6504], ["O", 0.6283, 0.1325, 0.842], ["Ga", 0.0743, 0.4002, 0.8213], ["Sr", 0.3879, 0.5911, 0.9416], ["O", 0.7594, 0.6131, 0.7803], ["O", 0.3469, 0.7603, 0.8582], ["Sr", 0.471, 0.997, 0.8766], ["Ga", 0.9426, 0.6829, 0.6918], ["Sr", 0.4229, 0.602, 0.8398], ["Sr", 0.006, 0.6418, 0.9261], ["O", 0.7809, 0.6917, 0.6865], ["O", 0.829, 0.6591, 0.5861], ["Sr", 0.6183, 0.7851, 0.6719], ["O", 0.5815, 0.7275, 0.7411], ["O", 0.5731, 0.156, 0.9145], ["Sr", 0.2982, 0.7882, 0.66], ["O", 0.427, 0.8103, 0.9151], ["O", 0.1737, 0.8145, 0.5851], ["Ga", 0.42, 0.6644, 0.7204], ["Sr", 0.2457, 0.8695, 0.7241], ["O", 0.0054, 0.0175, 0.9646], ["O", 0.5693, 0.7889, 0.811], ["O", 0.5536, 0.2087, 0.6594], ["O", 0.3377, 0.8367, 0.9779], ["O", 0.9604, 0.0894, 0.8568], ["O", 0.4018, 0.2388, 0.7628], ["O", 0.7049, 0.3821, 0.8705], ["Ga", 0.1529, 0.1755, 0.9501], ["O", 0.0553, 0.1356, 0.6602], ["O", 0.5165, 0.4925, 0.9631], ["O", 0.2738, 0.5906, 0.7439], ["O", 0.4467, 0.7325, 0.6342], ["Sr", 0.0822, 0.3445, 0.8878], ["O", 0.1444, 0.1737, 0.9146], ["Ga", 0.8551, 0.3334, 0.9524], ["Sr", 0.6963, 0.2343, 0.6947], ["Sr", 0.1793, 0.0318, 0.7782], ["Sr", 0.7402, 0.8223, 0.7783], ["O", 0.3088, 0.1594, 0.9619], ["O", 0.3801, 0.3559, 0.6459], ["Sr", 0.4025, 0.2485, 0.9149], ["Sr", 0.2996, 0.1192, 0.6634], ["Sr", 0.5481, 0.9832, 0.9455], ["O", 0.5775, 0.5126, 0.8359], ["O", 0.3426, 0.1155, 0.8765], ["Sr", 0.0167, 0.0358, 0.7095], ["Sr", 0.7415, 0.6161, 0.8736], ["Sr", 0.6502, 0.2382, 0.7722], ["O", 0.1306, 0.5366, 0.6489], ["O", 0.3397, 0.1457, 0.5857], ["O", 0.693, 0.3459, 0.965], ["O", 0.1261, 0.5964, 0.8938], ["O", 0.8888, 0.4872, 0.6852], ["O", 0.0983, 0.2901, 0.7174], ["O", 0.1514, 0.5724, 0.8072], ["O", 0.4267, 0.8091, 0.7012], ["O", 0.7835, 0.0398, 0.6945], ["Ga", 0.7294, 0.5537, 0.8146], ["O", 0.6635, 0.3534, 0.5869], ["Ga", 0.9418, 0.4543, 0.6528], ["Sr", 0.3177, 0.3792, 0.7373], ["O", 0.9806, 0.6805, 0.7275], ["Ga", 0.8733, 0.1001, 0.6631], ["Ga", 0.3218, 0.9795, 0.598], ["O", 0.622, 0.8157, 0.9633], ["Sr", 0.4476, 0.2521, 0.8374], ["O", 0.0014, 0.4983, 0.9652], ["Ga", 0.7071, 0.3264, 0.9038], ["Sr", 0.2187, 0.3897, 0.6711], ["Sr", 0.9866, 0.6174, 0.7753], ["Ga", 0.7613, 0.3184, 0.8423], ["Sr", 0.6591, 0.184, 0.6202], ["O", 0.2008, 0.3731, 0.8422], ["O", 0.7698, 0.9651, 0.6386], ["Sr", 0.744, 0.026, 0.8231], ["O", 0.713, 0.0524, 0.7753], ["O", 0.9888, 0.98, 0.5876], ["Sr", 0.0063, 0.8271, 0.6192], ["O", 0.1066, 0.8182, 0.6779], ["Sr", 0.0446, 0.4824, 0.7207], ["Sr", 0.6018, 0.4489, 0.6688], ["Sr", 0.7114, 0.5912, 0.7326], ["Ga", 0.0961, 0.1799, 0.8322], ["Sr", 0.4217, 0.3769, 0.6027], ["O", 0.8875, 0.6653, 0.8346], ["Sr", 0.0914, 0.999, 0.8788], ["Sr", 0.9491, 0.203, 0.7609], ["O", 0.4842, 0.9804, 0.587], ["O", 0.52, 0.0902, 0.7306], ["Sr", 0.6358, 0.9639, 0.7318], ["O", 0.9287, 0.7839, 0.9026], ["O", 0.1834, 0.3461, 0.9628], ["O", 0.1976, 0.3596, 0.5864], ["O", 0.0064, 0.2273, 0.8055], ["O", 0.216, 0.8397, 0.7706], ["Ga", 0.4379, 0.1981, 0.7294], ["Sr", 0.8315, 0.8564, 0.9373], ["Ga", 0.6741, 0.4946, 0.9518], ["O", 0.9496, 0.3889, 0.8471], ["O", 0.4667, 0.6321, 0.5746], ["O", 0.988, 0.4925, 0.5862], ["Ga", 0.3172, 0.6781, 0.8907]]}, "definitions": "The barrier for holes is the channel's valence edge less the insulator's, and that for electrons is the insulator's conduction edge less the channel's. By our own rule, the glass's valence edge passes over one filled level for every 20 anions, which in oxides usually puts it 0.2 to 0.7 eV under the highest, and with nitrogen can put it further. Its conduction edge passes over up to as many empty levels that are spread over fewer than ten atoms.", "run_times": ["r²SCAN and HSE06 on the channel's crystal (4 atoms): 11 s on 16 vCPUs (Intel Xeon).", "melt, quench and vibrations of the glass with PET-MAD, 6 runs (101 atoms): 929 to 975 s each on 4 vCPUs (Intel Xeon).", "r²SCAN relaxation of the glass in the DFT code, 6 runs (101 atoms): 271 to 948 s each on 16 vCPUs (Intel Xeon).", "levels of the glass in the DFT code, once with HSE06 and twice with dielectric-dependent PBE0, 6 runs (101 atoms): 390 to 1,043 s each on 16 vCPUs (Intel Xeon).", "melt and quench of the insulator on the channel with PET-MAD, 10 runs (291 atoms): 673 to 2,054 s each on 16 vCPUs (AMD EPYC, Intel Xeon).", "r²SCAN relaxation of the stack in the DFT code, 10 runs (381 atoms): 412 to 1,429 s each on 16 vCPUs (AMD EPYC, Intel Xeon)."]}